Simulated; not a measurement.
{"material": "amorphous SiO₂/largely crystalline HfO₂ with an oxide layer of 75% Na and 25% Mo", "family": "dipole layers between amorphous silica and largely crystalline hafnia", "design": {"dopant": "Na", "codopant": "Mo", "share": 25}, "added_cations_1e14_per_cm2": {"Mo": 1.81, "Na": 5.44}, "method": "Learned potentials made this structure. NEP89 quenched the two films, and PET-MAD relaxed them, and then, with every mass set to 25 u, melted the middle of the stack at 5000 K, held it at 3200 K for 4.5 ps, cooled it to 1400 K in 9 ps and then to 100 K, and relaxed it. r²SCAN at 500 eV (PAW, Γ point, dipole correction) then relaxed it for up to 12 steps, towards 0.12 eV/Å. Atoms tagged 0 stayed where the potentials put them, and those tagged 2 moved as one body. The undoped stacks' and crystalline oxides' values were calculated beforehand in the DFT code, with the same PAW files. A threshold shift is the vacuum step of a blank, which is the same stack with a layer of HfO₂, less this stack's.", "check_against_measurements": "This method missed its check: for six elements, differences between mean shifts were 0.32 V off, where 0.25 was allowed and predicting no change gives 0.44. That supports a large change's direction, and not its size. The other quantities are unchecked. No measured shift was compared for Mo. No measured shift was compared for Na.", "limits": "There is no silicon channel, gate metal or fixed charge, and the layer was put at the interface by hand. The potentials have no explicit long-range electrostatics. PET-MAD's energies favour large dipoles more than r²SCAN's do, so it probably exaggerates differences between layers. The slab's free faces can set its gap. The melt's height is fixed by an assumed volume for each oxide, which the added thickness mostly repeats.", "note": "This is one small glass. Its step scatters from glass to glass by 0.6 to 1.2 V, depending on the layer, so only the mean of many is a prediction. A state's shares are as the DFT code divides it among the atoms, and another division would give other shares.", "zero_of_the_shifts": "The blank only adds HfO₂ to HfO₂, which should shift nothing, yet its vacuum step lies 0.26 ± 0.05 V from that of the stack with no layer, for an unknown cause. So the zero of these shifts is unsure by about that much, and those from the blank were mostly more negative than the measured ones.", "threshold_shift_of_all_cells_V": {"mean": -1.388, "standard_error": 0.07, "cells": 127, "mean_from_the_stack_with_no_layer": -1.122}, "r2SCAN": {"vacuum_step_hafnia_less_silica_eV": 0.945, "slab_gap_eV": 1.69, "highest_filled_state_shares": {"O": 0.95, "Si": 0.0, "Hf": 0.05, "Na": 0.0, "Mo": 0.0}, "lowest_empty_state_shares": {"O": 0.36, "Si": 0.01, "Hf": 0.03, "Na": 0.0, "Mo": 0.6}, "threshold_shift_V": -1.962, "largest_force_left_eV_per_angstrom": 0.938, "dopants": {"Mo": {"effective_coordination_number": 4.43, "oxygen_bond_angstrom": 1.821, "share_of_its_oxygens_on_Si": 0.2, "share_of_its_oxygens_on_Hf": 0.7}, "Na": {"effective_coordination_number": 3.92, "oxygen_bond_angstrom": 2.301, "share_of_its_oxygens_on_Si": 0.7, "share_of_its_oxygens_on_Hf": 0.5}}, "Si_O_Si_bridges": 42, "oxygens_on_one_Si": 12, "O_O_bonds": 0}, "structure_from_the_learned_potentials": {"cell_angstrom": [10.5, 10.5, 29.0], "elements": "O Si O O O Si Si Si Si O O Si O O O O Si O O O O O O Si O Si O O O O O Si O O O O Si O O Si O O Si O Si Si O O O Si Si Si Si O Si Si O Si O O O Si Si O O O O O O O O O O Hf O O O Hf Hf Hf O O O Hf O O O O Hf Hf Hf Hf O Hf Hf O O O O O Hf Hf O O O Hf Hf Hf O O O O O O O Hf O O O O O O O Hf O O Hf Hf Hf O O Hf O O O O Hf O O O O O O Hf Na O O Na O Na O O O Na O O O Na Na Mo Mo", "tags": "10011101111111000001100011010111011110101011100001010001110100000111000122221112212121111111212211222121222122221112111221121212211122112211221211111111111111111", "positions_angstrom": [[10.174, 6.725, 12.905], [4.524, 10.298, 5.998], [1.972, 4.996, 6.544], [3.552, 10.482, 10.099], [0.489, 1.752, 16.717], [6.438, 3.572, 11.554], [3.104, 3.962, 7.114], [8.04, 9.731, 13.612], [0.574, 5.469, 13.42], [0.455, 8.234, 10.846], [6.921, 8.587, 13.766], [0.158, 8.211, 12.513], [6.976, 2.147, 10.943], [7.39, 4.767, 11.011], [4.598, 0.019, 7.636], [3.506, 0.895, 5.334], [0.924, 6.164, 7.009], [7.426, 4.479, 6.391], [9.435, 8.549, 8.708], [1.352, 7.25, 16.061], [5.479, 8.813, 9.469], [1.912, 10.171, 6.939], [0.801, 6.593, 8.578], [9.848, 1.529, 6.342], [9.365, 6.359, 10.285], [5.923, 7.495, 13.103], [3.828, 8.836, 5.774], [1.56, 1.926, 11.752], [4.62, 3.964, 6.447], [5.3, 9.742, 15.804], [2.757, 1.766, 15.188], [10.289, 7.456, 9.572], [3.237, 8.404, 8.292], [6.455, 3.572, 13.155], [9.436, 2.023, 11.959], [4.509, 4.259, 14.709], [5.93, 7.361, 9.999], [7.57, 10.186, 7.591], [6.264, 6.914, 17.91], [2.565, 8.672, 6.818], [7.583, 0.149, 12.331], [9.697, 3.078, 6.748], [0.384, 2.603, 12.524], [2.12, 5.932, 13.486], [6.055, 4.612, 14.427], [2.15, 1.126, 6.217], [9.974, 0.565, 7.655], [9.91, 5.659, 6.625], [6.497, 2.114, 6.978], [4.748, 4.699, 9.464], [7.138, 0.727, 6.407], [8.272, 1.181, 11.269], [8.919, 4.444, 7.096], [8.658, 4.427, 8.715], [4.135, 9.626, 8.92], [8.104, 5.51, 9.784], [4.685, 6.271, 9.902], [1.285, 2.451, 15.524], [6.092, 4.233, 8.593], [1.59, 8.598, 13.088], [2.488, 2.455, 7.113], [8.942, 10.105, 8.473], [6.124, 3.7, 7.05], [1.508, 7.546, 6.335], [8.492, 1.073, 5.562], [0.427, 2.363, 14.162], [8.69, 0.332, 9.931], [7.115, 6.661, 9.149], [3.309, 4.565, 8.579], [6.03, 0.002, 5.462], [0.724, 1.404, 5.485], [4.93, 3.811, 10.826], [3.559, 2.658, 21.848], [5.309, 3.774, 22.129], [0.062, 5.184, 21.647], [5.302, 5.145, 23.598], [1.444, 4.163, 19.811], [7.164, 2.148, 19.591], [7.25, 8.064, 19.386], [7.062, 1.191, 23.238], [7.06, 10.435, 21.657], [8.872, 3.703, 20.05], [1.808, 10.395, 23.61], [4.847, 8.291, 17.514], [7.057, 7.908, 21.839], [2.712, 9.619, 15.179], [1.698, 9.14, 20.026], [1.944, 3.771, 16.309], [1.788, 8.327, 18.242], [3.523, 0.638, 19.496], [9.988, 5.274, 19.627], [3.998, 3.345, 16.4], [3.548, 5.185, 21.647], [6.666, 4.96, 17.84], [8.813, 3.773, 22.132], [8.806, 5.148, 23.599], [4.238, 7.385, 15.848], [8.91, 1.17, 19.376], [8.815, 10.396, 23.609], [5.31, 10.396, 23.612], [5.307, 9.026, 22.139], [1.313, 2.824, 18.358], [3.556, 10.434, 21.655], [1.455, 1.262, 19.576], [0.062, 2.658, 21.85], [3.553, 6.436, 23.233], [1.81, 3.776, 22.135], [10.328, 10.408, 19.535], [0.061, 10.436, 21.651], [0.056, 7.91, 21.842], [5.313, 2.338, 23.658], [1.802, 7.588, 23.662], [4.735, 4.707, 17.528], [6.217, 3.929, 19.495], [3.457, 9.856, 17.977], [3.561, 1.189, 23.238], [7.21, 2.162, 17.576], [0.568, 6.676, 18.429], [3.246, 2.332, 18.173], [1.812, 2.338, 23.666], [5.307, 7.586, 23.66], [0.265, 9.577, 17.784], [0.315, 4.238, 12.409], [7.054, 6.439, 23.228], [10.211, 4.467, 17.663], [7.052, 5.184, 21.643], [2.841, 7.551, 14.537], [8.808, 9.026, 22.135], [0.062, 1.187, 23.239], [6.896, 9.489, 17.846], [3.434, 7.26, 18.396], [6.863, 0.512, 16.591], [7.064, 2.659, 21.845], [8.803, 7.588, 23.659], [5.367, 1.219, 19.684], [8.264, 6.22, 19.204], [1.805, 9.026, 22.136], [3.555, 7.909, 21.848], [8.116, 0.051, 15.011], [5.459, 8.661, 19.957], [1.806, 5.146, 23.609], [8.811, 2.339, 23.665], [5.143, 1.641, 15.995], [0.055, 6.44, 23.232], [2.477, 1.955, 9.823], [6.381, 7.54, 11.521], [4.431, 0.39, 13.361], [5.48, 0.072, 11.399], [8.912, 8.963, 20.045], [3.58, 5.344, 19.419], [6.897, 4.517, 15.806], [9.069, 6.824, 16.489], [4.343, 7.842, 13.099], [2.43, 10.459, 12.108], [9.531, 9.222, 13.131], [0.056, 5.14, 14.936], [6.249, 6.065, 13.72], [2.886, 7.012, 11.426], [10.388, 10.231, 15.75], [0.028, 6.01, 16.61], [4.025, 0.314, 15.029]]}, "structure_after_r2SCAN": {"cell_angstrom": [10.5, 10.5, 29.0], "elements": "O Si O O O Si Si Si Si O O Si O O O O Si O O O O O O Si O Si O O O O O Si O O O O Si O O Si O O Si O Si Si O O O Si Si Si Si O Si Si O Si O O O Si Si O O O O O O O O O O Hf O O O Hf Hf Hf O O O Hf O O O O Hf Hf Hf Hf O Hf Hf O O O O O Hf Hf O O O Hf Hf Hf O O O O O O O Hf O O O O O O O Hf O O Hf Hf Hf O O Hf O O O O Hf O O O O O O Hf Na O O Na O Na O O O Na O O O Na Na Mo Mo", "tags": "10011101111111000001100011010111011110101011100001010001110100000111000122221112212121111111212211222121222122221112111221121212211122112211221211111111111111111", "positions_angstrom": [[10.205, 6.644, 12.78], [4.524, 10.298, 5.998], [1.972, 4.996, 6.544], [3.657, 10.407, 10.182], [0.594, 1.413, 16.26], [6.438, 3.49, 11.457], [3.104, 3.962, 7.114], [8.034, 9.675, 13.625], [0.665, 5.361, 13.094], [0.459, 8.225, 10.81], [6.927, 8.505, 13.652], [0.162, 8.158, 12.475], [6.949, 2.085, 10.8], [7.324, 4.747, 10.934], [4.598, 0.019, 7.636], [3.506, 0.895, 5.334], [0.924, 6.164, 7.009], [7.426, 4.479, 6.391], [9.435, 8.549, 8.708], [1.481, 6.932, 15.761], [5.504, 8.768, 9.344], [1.912, 10.171, 6.939], [0.801, 6.593, 8.578], [9.848, 1.529, 6.342], [9.331, 6.368, 10.264], [5.981, 7.394, 12.942], [3.828, 8.836, 5.774], [1.512, 1.819, 11.322], [4.62, 3.964, 6.447], [5.502, 9.545, 15.724], [2.9, 1.502, 14.817], [10.273, 7.451, 9.56], [3.237, 8.404, 8.292], [6.526, 3.437, 13.038], [9.404, 2.063, 11.778], [4.541, 4.116, 14.469], [5.983, 7.341, 9.89], [7.57, 10.186, 7.591], [6.192, 6.412, 17.777], [2.565, 8.672, 6.818], [7.63, 0.16, 12.366], [9.697, 3.078, 6.748], [0.425, 2.546, 12.166], [2.196, 5.861, 13.074], [6.09, 4.516, 14.262], [2.15, 1.126, 6.217], [9.974, 0.565, 7.655], [9.91, 5.659, 6.625], [6.497, 2.114, 6.978], [4.746, 4.701, 9.445], [7.138, 0.727, 6.407], [8.234, 1.151, 11.225], [8.919, 4.444, 7.096], [8.658, 4.427, 8.715], [4.135, 9.626, 8.92], [8.088, 5.508, 9.755], [4.727, 6.264, 9.872], [1.426, 2.18, 15.134], [6.092, 4.233, 8.593], [1.593, 8.562, 13.031], [2.488, 2.455, 7.113], [8.942, 10.105, 8.473], [6.124, 3.7, 7.05], [1.508, 7.546, 6.335], [8.492, 1.073, 5.562], [0.6, 2.234, 13.768], [8.646, 0.245, 9.934], [7.135, 6.628, 9.016], [3.309, 4.565, 8.579], [6.03, 0.002, 5.462], [0.724, 1.404, 5.485], [4.896, 3.742, 10.763], [3.577, 2.351, 21.425], [5.327, 3.468, 21.706], [0.08, 4.878, 21.224], [5.321, 4.839, 23.175], [1.468, 3.78, 19.425], [7.122, 1.809, 19.348], [7.23, 7.585, 19.116], [7.08, 0.885, 22.816], [7.078, 10.128, 21.234], [8.878, 3.216, 19.601], [1.826, 10.089, 23.188], [4.96, 7.89, 17.24], [7.075, 7.602, 21.417], [2.938, 9.364, 14.989], [1.666, 8.833, 19.611], [2.021, 3.482, 15.986], [1.837, 7.966, 17.871], [3.527, 0.265, 19.044], [10.039, 4.867, 19.205], [4.073, 3.064, 16.09], [3.566, 4.879, 21.224], [6.686, 4.396, 17.704], [8.831, 3.467, 21.709], [8.824, 4.841, 23.176], [4.431, 7.111, 15.476], [8.52, 0.497, 18.279], [8.833, 10.089, 23.186], [5.328, 10.09, 23.189], [5.325, 8.72, 21.716], [1.348, 2.478, 17.942], [3.574, 10.127, 21.232], [1.334, 0.874, 19.073], [0.08, 2.352, 21.427], [3.571, 6.13, 22.81], [1.828, 3.469, 21.713], [10.205, 10.031, 18.998], [0.079, 10.129, 21.228], [0.074, 7.603, 21.42], [5.331, 2.032, 23.236], [1.82, 7.282, 23.239], [4.761, 4.306, 17.319], [5.922, 3.433, 19.482], [3.444, 9.466, 17.612], [3.579, 0.882, 22.816], [7.13, 2.405, 17.4], [0.602, 6.306, 18.096], [3.264, 1.956, 17.832], [1.83, 2.031, 23.243], [5.325, 7.279, 23.238], [0.245, 9.169, 17.36], [0.394, 4.18, 12.032], [7.072, 6.132, 22.805], [10.267, 4.105, 17.245], [7.07, 4.878, 21.22], [2.947, 7.364, 14.296], [8.826, 8.72, 21.712], [0.08, 0.88, 22.816], [6.968, 8.917, 17.577], [3.441, 6.881, 17.998], [7.008, 0.298, 16.808], [7.082, 2.353, 21.422], [8.821, 7.282, 23.237], [5.518, 0.609, 18.797], [8.308, 5.734, 18.844], [1.823, 8.72, 21.713], [3.573, 7.602, 21.426], [8.109, -0.094, 15.064], [5.43, 8.314, 19.59], [1.824, 4.84, 23.186], [8.829, 2.032, 23.243], [5.289, 1.414, 15.854], [0.074, 6.134, 22.81], [3.241, 2.103, 10.222], [6.529, 7.562, 11.375], [4.681, 0.184, 13.226], [5.632, -0.555, 11.42], [8.931, 8.588, 19.64], [3.614, 5.01, 19.067], [6.934, 4.424, 15.611], [9.185, 6.542, 16.11], [4.408, 7.75, 12.797], [2.457, 10.5, 12.157], [9.527, 9.138, 13.14], [0.218, 4.873, 14.578], [6.295, 5.936, 13.474], [2.825, 7.184, 11.156], [10.484, 9.923, 15.362], [0.107, 5.684, 16.261], [4.259, 0.061, 14.889]]}, "run_times": ["melt and quench of 2 cells with the learned potential PET-MAD, 64 runs (161 atoms): 1,928 to 7,036 s each on 4 vCPUs (AMD EPYC, Intel Xeon).", "r²SCAN relaxation, 127 runs (161 atoms): 103 to 718 s each on 16 vCPUs (AMD EPYC, Intel Xeon).", "HSE06 single point, 4 runs (161 atoms): 745 to 790 s each on 16 vCPUs (AMD EPYC, Intel Xeon)."]}